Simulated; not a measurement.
{"title": "Co-reactant's ligand exchange, on α-cristobalite SiO₂(101) with 4.9 single silanols per nm²: first ZrCp(NMe₂)₃ binds at O–H and loses NMe₂ as HNMe₂; and in this step H₂S replaces the grafted group's NMe₂ with SH, releasing HNMe₂", "sort": "co-reactant's ligand exchange", "process": "Steps of this sort occur in a co-reactant's half-cycle of atomic layer deposition. These molecules and this surface are one of many combinations that were calculated for comparison, and need not be a working process.", "equation": "O–Zr(C₅H₅)(NMe₂)₂* + H₂S → O–Zr(C₅H₅)(NMe₂)(SH)* + HNMe₂", "notation": "A star marks what is bound to the surface. The atoms before a grafted atom count the surface's hydrogens that its ligands have taken, and it may be bonded to more. Cp is cyclopentadienyl and NMe₂ is dimethylamido.", "surface": "α-cristobalite SiO₂(101) with 4.9 single silanols per nm², carrying the product of O–H* + ZrCp(NMe₂)₃ → O–Zr(C₅H₅)(NMe₂)₂* + HNMe₂. Its Zr atom is bonded to one O of the face's own", "molecules": ["ZrCp(NMe₂)₃, (cyclopentadienyl)tris(dimethylamido)zirconium", "H₂S, hydrogen sulfide", "HNMe₂, dimethylamine"], "series": [{"series": "on α-cristobalite SiO₂(101) with 4.9 single silanols per nm²: first M(C₅H₅)(NMe₂)₃ binds at O–H and loses NMe₂ as HNMe₂; and in this step H₂S replaces the grafted group's NMe₂ with SH, releasing HNMe₂", "what_changes": "the central atom M", "here": "Zr"}, {"series": "on α-cristobalite SiO₂(101) with 4.9 single silanols per nm²: first a precursor of Zr binds at O–H and loses NMe₂ as HNMe₂; and in this step H₂S replaces the grafted group's NMe₂ with SH, releasing HNMe₂", "what_changes": "the rest of the precursor", "here": "ZrCp(NMe₂)₃"}, {"series": "on α-cristobalite SiO₂(101) with 4.9 single silanols per nm²: first ZrCp(NMe₂)₃ binds at O–H and loses NMe₂ as HNMe₂; and in this step HY replaces the grafted group's NMe₂ with Y, releasing HNMe₂", "what_changes": "the molecule HY", "here": "H₂S"}], "method": {"slab": "The slab was cut from the bulk crystal, with two sheets of tetrahedra. Its lowest layers are held at the bulk's places, and their cut bonds are capped with H. Its top was annealed with the learned potential PET-MAD-S 1.6, and r²SCAN+rVV10 then chose among several forms. The cell has r²SCAN+rVV10's own lattice constants. For this record DFT relaxed all but the 40 held atoms of the slab's 140 (ZrSi₃₂C₉H₃₂N₂O₆₄), in a periodic cell of 12.86 by 12.86 Å at 99° (1.63 nm²) that is 27.5 Å high. Any DFT that went into making the slab beforehand, as for its lattice constants, was done in our DFT code, another plane-wave PAW code.", "dft": "Plane-wave PAW DFT in VASP 6.6.1, with a cutoff of 500 eV, the Γ point alone, Gaussian smearing of 0.01 eV and a dipole correction. Each gas is one molecule in a box, at the same cutoff. The PAW datasets are VASP's C_GW_new, H_GW, N_GW_new, O_GW_new, S_h, Si and Zr_sv_GW, whose projectors are applied in real space on slabs. Structures were converged on r²SCAN+rVV10's own forces, to 0.03 eV/Å unless a doubt says otherwise, by our optimiser, in which a learned potential only chooses the next point. Each energy is then a single point from a fresh start, with its total moment held at a whole number. Where a closed shell on a slab had orbitals that polarise easily, or a narrow gap, a start with opposed moments was tried too, and a triplet if that won, if the gap was narrow or, in r²SCAN+rVV10, if one atom had filled and empty levels close together. A molecule with a small gap was tried at other total moments. Other methods began from r²SCAN+rVV10's moments, and on a slab kept an open shell's total. The lowest state is given, and that search can miss a lower one. The values in HSE06-D3(BJ), rev-vdW-DF2 and RPBE are such single points on r²SCAN+rVV10's structures, and not those methods' own minima or saddles. RPBE has no dispersion term, so can put a state that dispersion binds, as it does a large adsorbed molecule, far too high. Short launches in RPBE start each run, seed its spins, and print the charges of r²SCAN+rVV10's orbitals, which they then hold still. Their energies and forces, of which VASP can warn, aren't used.", "search": "Paths were searched with the potential PET-MAD (PET-MAD-S 1.6, learned from r²SCAN without spin), with D3(BJ) added. From 6 choices of reacting atoms it relaxed 228 poses with the bonds half made, tried to climb from 36 of them to saddles, and drove the bonds from 20 other starts, and found 48 paths, repeats included. The choices were of these sorts: at the grafted Zr, with the molecule's hydrogen going straight to the NMe₂; at the grafted Zr, with the molecule's proton passed on by an OH bonded to one Si. A second learned potential made 161 further searches for saddles and relaxed 200 poses of the adsorbed gas. 7 of the lowest paths were then tried in DFT. The record gives one that runs downhill from the gas if there is one, and otherwise the lowest, preferring those without side reactions. Each saddle has a negative curvature in DFT, and was followed down on both sides. A lower path, or another reaction altogether, may exist. Any barrier between the gas and the path's start wasn't searched for in DFT.", "clusters": "A value “on a cluster” is the slab's in HSE06-D3(BJ), plus the named method's less HSE06-D3(BJ)'s on C7H16N2OSZr, which is cut from each structure around the reacting atoms, with H on its 3 cut bonds. A gas is its own cluster. Those runs are PySCF's, all-electron and scalar-relativistic (X2C), with density fitting and no counterpoise correction. The functionals are in x2c-TZVPPall with added diffuse functions, and the VV10 and rVV10 terms are evaluated on densities that were converged without them. Whatever the cluster leaves out, such as most of a molecule's binding by dispersion, stays the hybrid's. As a test of the cut, the change from r²SCAN+rVV10 to HSE06-D3(BJ) in the barrier differs by 0.02 eV between cluster and slab, or 6% of that value. In six other cases, ωB97M-V's values on a cluster lay a mean 0.07 eV (6%) from its values on the whole slab in our DFT code, mostly binding more, and 0.19 eV (25%) for one adsorption.", "zero_point_terms": "They are harmonic, from the vibrations of 13 atoms at and around the reacting bonds, with all the others held. Each is for r²SCAN+rVV10's own states, and needn't suit a method whose value is between others. DFT's are from central differences of 0.03 Å, which soften the turning of an X–H, so that a free H₂'s or HF's reads up to about 200i cm⁻¹. "}, "known_errors": ["This sort of step missed our check against measurements. Against 4 measured apparent activation energies, of silanes with silica's OH and of water with Al–CH₃, with zero-point terms added, r²SCAN+rVV10 was off by 0.27 eV on average (31% of their mean size), and too low in 2. On the same structures the error was 0.26 eV (30%) in HSE06-D3(BJ), 0.28 eV (33%) in rev-vdW-DF2, 0.48 eV (56%) in RPBE. Of 5 differences over 0.3 eV between those cases, r²SCAN+rVV10 had the right sign in 3, and was off by 0.45 eV (55%) on average. One reference was measured in supercritical CO₂, and one is our slope through two measured rates. No barrier of a metal precursor, or on a nitride, was checked. As a rough test of energies, one molecule's ligand exchanges in r²SCAN+rVV10 released this share of a whole cycle's measured heat, which includes the film's condensation: 72% for Al₂O₃. These checks, and any counts of repeated searches, are from calculations in our DFT code, another code. On our DFT code's structures for 81 cases, VASP's barriers and energies differed from that code's by a mean 0.016 eV in r²SCAN+rVV10 (1.4% of their mean size), by 0.009 eV or less in HSE06-D3(BJ) and RPBE (under 1%), and by 0.031 eV in rev-vdW-DF2 (3%). In the 38 quickest of 64 cases that were repeated whole, r²SCAN+rVV10's values differed by a median 0.013 eV (1%). But three of those searches ended with another path or site, and had values up to fourfold, or 1.5 eV, apart.", "In 97 random steps of this kind, searched with one potential, a second search with twice the tries found a path more than 0.1 eV lower, or one with no barrier, in 16, where barriers averaged 0.9 eV. Three slower ones hadn't ended, and neither search can find a mechanism that wasn't among its routes.", "In our DFT code, a finer k-mesh moved barriers and reaction energies by under 0.01 eV on average (under 1%), and by 0.17 eV at most.", "Energies are electronic ones, extrapolated to no smearing, with no zero-point, thermal or entropy terms and no spin–orbit coupling. They hold for this slab and coverage, and the slab's size wasn't varied for this case."], "doubts": ["Some of these results are doubtful; see the notes after them."], "reacting_bonds": {"site_and_mechanism": "at the grafted Zr, with the molecule's hydrogen going straight to the NMe₂", "bonds_to_form": ["H142–N124", "Zr112–S141"], "bonds_to_break": ["S141–H142"], "bonds_free_to_break_or_stay": ["Zr112–N124"]}, "outcome": "One saddle was found on the path. The path's largest rise is from the path's end to the products apart.", "values": [{"quantity": "barrier", "definition": "The energy of the saddle less that of the adsorbed complex. The path itself starts 0.10 eV above the latter, and no barrier between those two was calculated.", "eV": {"r²SCAN+rVV10": 0.32, "HSE06-D3(BJ)": 0.37, "rev-vdW-DF2": 0.35, "RPBE": 0.48, "ωB97M-V on a cluster": 0.52}, "agreement": "The slab's 3 methods with dispersion span 0.05 eV, or 16% of r²SCAN+rVV10's value.", "zero_point_term_to_add_eV": {"r²SCAN+rVV10": -0.05}}, {"quantity": "saddle's energy from the gas", "definition": "The energy of the saddle less that of the reactants apart. It's negative where the saddle lies below the gas's level.", "eV": {"r²SCAN+rVV10": -0.14, "HSE06-D3(BJ)": -0.13, "rev-vdW-DF2": -0.09, "RPBE": 0.48, "ωB97M-V on a cluster": 0.04}, "agreement": "The slab's 3 methods with dispersion agree on the sign, and span 0.05 eV, or 36% of r²SCAN+rVV10's value. RPBE, without dispersion, has the opposite sign to r²SCAN+rVV10. ωB97M-V on a cluster has the opposite sign to r²SCAN+rVV10.", "zero_point_term_to_add_eV": {"r²SCAN+rVV10": 0.01}}, {"quantity": "reverse barrier", "definition": "The energy of the saddle less that of the path's end.", "eV": {"r²SCAN+rVV10": 0.48, "HSE06-D3(BJ)": 0.52, "rev-vdW-DF2": 0.41, "RPBE": 0.36, "ωB97M-V on a cluster": 0.69}, "agreement": "The slab's 3 methods with dispersion span 0.11 eV, or 23% of r²SCAN+rVV10's value.", "zero_point_term_to_add_eV": {"r²SCAN+rVV10": -0.2}}, {"quantity": "largest rise", "definition": "Each method's own largest rise from one state to a later one, between the reactants and the products, among the states that it calculated. In r²SCAN+rVV10 it's from the path's end to the products apart.", "eV": {"r²SCAN+rVV10": 0.46, "HSE06-D3(BJ)": 0.37, "rev-vdW-DF2": 0.35, "RPBE": 0.48, "ωB97M-V on a cluster": 0.52}, "agreement": "The slab's 3 methods with dispersion span 0.11 eV, or 24% of r²SCAN+rVV10's value.", "zero_point_term_to_add_eV": {"r²SCAN+rVV10": -0.1}}, {"quantity": "adsorption energy", "definition": "The energy of the adsorbed complex less that of the reactants apart. It's negative where the gas binds, before it reacts. Only places near the reacting sites were searched.", "eV": {"r²SCAN+rVV10": -0.46, "HSE06-D3(BJ)": -0.5, "rev-vdW-DF2": -0.44, "RPBE": 0.0, "ωB97M-V on a cluster": -0.49}, "agreement": "The slab's 3 methods with dispersion agree on the sign, and span 0.06 eV, or 13% of r²SCAN+rVV10's value.", "zero_point_term_to_add_eV": {"r²SCAN+rVV10": 0.07}}, {"quantity": "reaction energy", "definition": "The energy of the products apart less that of the reactants apart. It's negative where the step releases energy. The surface after was relaxed from this path's end, and may not be in its lowest form.", "eV": {"r²SCAN+rVV10": -0.17, "HSE06-D3(BJ)": -0.29, "rev-vdW-DF2": -0.17, "RPBE": -0.56, "ωB97M-V on a cluster": -0.22}, "agreement": "The slab's 3 methods with dispersion agree on the sign, and span 0.12 eV, or 71% of r²SCAN+rVV10's value. RPBE, without dispersion, has the same sign as r²SCAN+rVV10.", "zero_point_term_to_add_eV": {"r²SCAN+rVV10": 0.11}}, {"quantity": "reaction energy to the lowest product found", "definition": "The same equation's energy, to the lowest product of a separate search over sites and conformers, which a learned potential proposed and DFT relaxed. No path to that product was calculated. This case's series take this value. Its route or site, before it relaxed: at the grafted Zr, with the molecule's proton passed on by an OH bonded to one Si. In it O104 is bonded to H142 and Si81; S141 is bonded to H143 and Zr112; H142 is bonded to O104.", "eV": {"r²SCAN+rVV10": -0.37, "HSE06-D3(BJ)": -0.51, "rev-vdW-DF2": -0.32, "RPBE": -0.75}, "agreement": "The slab's 3 methods with dispersion agree on the sign, and span 0.19 eV, or 51% of r²SCAN+rVV10's value. RPBE, without dispersion, has the same sign as r²SCAN+rVV10."}, {"quantity": "reaction energy before anything leaves", "definition": "The energy of the path's end less that of the reactants apart.", "eV": {"r²SCAN+rVV10": -0.63, "HSE06-D3(BJ)": -0.65, "rev-vdW-DF2": -0.5, "RPBE": 0.12, "ωB97M-V on a cluster": -0.65}, "agreement": "The slab's 3 methods with dispersion agree on the sign, and span 0.15 eV, or 24% of r²SCAN+rVV10's value. RPBE, without dispersion, has the opposite sign to r²SCAN+rVV10.", "zero_point_term_to_add_eV": {"r²SCAN+rVV10": 0.21}}, {"quantity": "desorption energy of what leaves", "definition": "The energy of the products apart less that of the path's end. It includes the surface's relaxation afterwards, and no barrier to it was searched for.", "eV": {"r²SCAN+rVV10": 0.46, "HSE06-D3(BJ)": 0.36, "rev-vdW-DF2": 0.33, "RPBE": -0.68, "ωB97M-V on a cluster": 0.44}, "agreement": "The slab's 3 methods with dispersion agree on the sign, and span 0.13 eV, or 28% of r²SCAN+rVV10's value. RPBE, without dispersion, has the opposite sign to r²SCAN+rVV10.", "zero_point_term_to_add_eV": {"r²SCAN+rVV10": -0.1}}], "rate_constants": {"about": "log₁₀ of rates in s⁻¹ over one saddle at one site, by harmonic transition-state theory. Each takes its method's energies, and r²SCAN+rVV10's quantum vibrations of the atoms that the zero-point terms cover, with those under 50 cm⁻¹ raised to that. The spread is that of the methods with dispersion. It isn't the whole error, since tunnelling, other paths, anharmonic motion and the other atoms' entropy are left out. None is given where a barrier is too low for the theory, or from a molecule that the method binds by under 3kT. They haven't been checked against measurements, and aren't rates of growth or etching.", "tables": [{"of": "From the gas over the saddle. It's for a free site and an ideal gas at 1 Torr, and holds while adsorbed molecules mostly desorb again. None is given where they would mostly fill the site.", "rates": [{"celsius": 100, "log10_per_second": {"r²SCAN+rVV10": 3.9, "HSE06-D3(BJ)": 3.8, "rev-vdW-DF2": 3.3, "RPBE": -4.5, "ωB97M-V on a cluster": 1.5}, "spread_in_decades": 2.4}, {"celsius": 200, "log10_per_second": {"r²SCAN+rVV10": 3.6, "HSE06-D3(BJ)": 3.5, "rev-vdW-DF2": 3.1, "RPBE": -3.0, "ωB97M-V on a cluster": 1.7}, "spread_in_decades": 1.9}, {"celsius": 300, "log10_per_second": {"r²SCAN+rVV10": 3.4, "HSE06-D3(BJ)": 3.3, "rev-vdW-DF2": 3.0, "RPBE": -2.1, "ωB97M-V on a cluster": 1.8}, "spread_in_decades": 1.6}, {"celsius": 400, "log10_per_second": {"r²SCAN+rVV10": 3.3, "HSE06-D3(BJ)": 3.2, "rev-vdW-DF2": 2.9, "RPBE": -1.4, "ωB97M-V on a cluster": 1.9}, "spread_in_decades": 1.4}]}, {"of": "From the adsorbed complex over the saddle. The molecule can desorb instead, so this doesn't rank gases by how readily they react. Another stretch of the step rises by more than this barrier, so the whole step can be slower.", "rates": [{"celsius": 100, "log10_per_second": {"r²SCAN+rVV10": 8.6, "HSE06-D3(BJ)": 7.9, "rev-vdW-DF2": 8.2, "RPBE": null, "ωB97M-V on a cluster": 5.8}, "spread_in_decades": 2.8}, {"celsius": 200, "log10_per_second": {"r²SCAN+rVV10": 9.3, "HSE06-D3(BJ)": 8.8, "rev-vdW-DF2": 9.0, "RPBE": null, "ωB97M-V on a cluster": 7.2}, "spread_in_decades": 2.1}, {"celsius": 300, "log10_per_second": {"r²SCAN+rVV10": 9.8, "HSE06-D3(BJ)": 9.4, "rev-vdW-DF2": 9.6, "RPBE": null, "ωB97M-V on a cluster": 8.0}, "spread_in_decades": 1.8}, {"celsius": 400, "log10_per_second": {"r²SCAN+rVV10": 10.2, "HSE06-D3(BJ)": 9.8, "rev-vdW-DF2": 10.0, "RPBE": null, "ωB97M-V on a cluster": 8.7}, "spread_in_decades": 1.5}]}, {"of": "Backwards from the path's end over the saddle. The molecule can desorb instead, so this doesn't rank gases by how readily they react.", "rates": [{"celsius": 100, "log10_per_second": {"r²SCAN+rVV10": 9.0, "HSE06-D3(BJ)": 8.5, "rev-vdW-DF2": 10.1, "RPBE": null, "ωB97M-V on a cluster": 6.3}, "spread_in_decades": 3.8}, {"celsius": 200, "log10_per_second": {"r²SCAN+rVV10": 9.9, "HSE06-D3(BJ)": 9.5, "rev-vdW-DF2": 10.8, "RPBE": null, "ωB97M-V on a cluster": 7.8}, "spread_in_decades": 3.0}, {"celsius": 300, "log10_per_second": {"r²SCAN+rVV10": 10.5, "HSE06-D3(BJ)": 10.2, "rev-vdW-DF2": 11.2, "RPBE": null, "ωB97M-V on a cluster": 8.7}, "spread_in_decades": 2.5}, {"celsius": 400, "log10_per_second": {"r²SCAN+rVV10": 11.0, "HSE06-D3(BJ)": 10.7, "rev-vdW-DF2": 11.6, "RPBE": null, "ωB97M-V on a cluster": 9.4}, "spread_in_decades": 2.2}]}]}, "notes": ["Where two minima follow each other on the path, the saddle between them wasn't located. They can differ in conformation or in bonding.", "HSE06-D3(BJ)'s exact exchange is on VASP's coarser grid (PRECFOCK = Fast). "], "states": {"about": "All of these are r²SCAN+rVV10's, unless a key names another method. An atom's number is its place in the cell, and a bonded neighbour is any atom within about 1.3 times the sum of the covalent radii, which at a saddle can be a mere contact. Energies count from the surface before the step, with any arriving gas far away. An imaginary wavenumber is from DFT's curvature along a direction that the optimiser's model gave, so its size is roughly a lower limit. Stiff vibrations are the harmonic ones above 1300 cm⁻¹, of the atoms around the reacting bonds alone. A slab's gap and edges are those of the whole thin slab at its k-points, surface states and underside included, so they aren't the material's own. Where a molecule has no bound empty level, its LUMO is a state of its box. The dipole is the whole cell's, and is positive where its positive end is on top. Bader's charges are from VASP's smooth valence density, in basins that critic2 found, and in tests lay up to 0.23 e from those of our DFT code (about 6% of Si's, and 10% of H's). Bader's charges are left out where their basins were doubtful, and on a slab with covalent bonds between like atoms, where their signs can mislead. Hirshfeld's are on another scale, and are usually several times smaller. ", "in_order": [{"state": "the surface before the step", "is": "a minimum", "lengths_Å": {"Zr112–N124": 2.02}, "bonded_neighbours_Å": {"Zr112": "O98 2.00, N124 2.02, N133 2.13, C116 2.51, C117 2.51, C113 2.53, C115 2.54, C114 2.55, C123 2.77", "N124": "C125 1.44, C123 1.46, Zr112 2.02"}, "bader_charges_e": {"Zr112": 2.34, "N124": -1.28}, "hirshfeld_charges_e": {"N124": -0.24}, "gap_eV": {"r²SCAN+rVV10": 4.05, "HSE06-D3(BJ)": 4.97}, "band_edges_from_the_vacuum_eV": {"r²SCAN+rVV10": {"highest_filled": -5.35, "lowest_empty": -1.3}, "HSE06-D3(BJ)": {"highest_filled": -5.95, "lowest_empty": -0.98}}, "dipole_e_Å": 0.49}, {"state": "the arriving gas", "is": "a molecule of H₂S", "lengths_Å": {"S141–H142": 1.34}, "stiff_vibrations_per_cm": [2692, 2705], "bonded_neighbours_Å": {"S141": "H142 1.34, H143 1.34", "H142": "S141 1.34"}, "bader_charges_e": {"S141": 0.12, "H142": -0.06}, "hirshfeld_charges_e": {"S141": -0.1, "H142": 0.05}, "homo_lumo_gap_eV": {"r²SCAN+rVV10": 6.15, "HSE06-D3(BJ)": 6.45}}, {"state": "the adsorbed complex", "is": "a minimum off the path, the lowest that was found with the gas whole, which may lie at another site", "energy_eV": -0.46, "lengths_Å": {"S141–H142": 1.34, "S141–H111": 2.32, "H143–O105": 2.08}, "bonded_neighbours_Å": {"O105": "H109 1.03, Si82 1.61", "H111": "O107 0.98", "S141": "H142 1.34, H143 1.35", "H142": "S141 1.34", "H143": "S141 1.35"}, "hirshfeld_charges_e": {"O105": -0.28, "H111": 0.11, "S141": -0.03, "H142": 0.06, "H143": 0.04}, "gap_eV": {"r²SCAN+rVV10": 4.04, "HSE06-D3(BJ)": 4.95}, "dipole_e_Å": 0.47}, {"state": "the path's start", "is": "a minimum", "energy_eV": -0.36, "lengths_Å": {"H142–N124": 2.24, "Zr112–S141": 4.35, "S141–H142": 1.36, "Zr112–N124": 2.05}}, {"state": "the saddle", "is": "a saddle", "energy_eV": -0.14, "lengths_Å": {"H142–N124": 1.33, "Zr112–S141": 4.1, "S141–H142": 1.63, "Zr112–N124": 2.16}, "angles_deg": {"S141–H142–N124": 173, "Zr112–N124–H142": 102, "H142–S141–Zr112": 28, "N124–Zr112–S141": 44}, "imaginary_wavenumber_per_cm": 687, "bonded_neighbours_Å": {"Zr112": "O98 1.96, N133 2.09, N124 2.16, C116 2.50, C117 2.50, C113 2.53, C115 2.54, C114 2.55", "N124": "H142 1.33, C125 1.46, C123 1.47, Zr112 2.16", "S141": "H143 1.34, H142 1.63", "H142": "N124 1.33, S141 1.63"}, "hirshfeld_charges_e": {"N124": -0.19, "S141": -0.15, "H142": 0.03}, "gap_eV": {"r²SCAN+rVV10": 3.21, "HSE06-D3(BJ)": 4.06}, "dipole_e_Å": 0.89}, {"state": "intermediate 1", "is": "a minimum", "energy_eV": -0.2, "lengths_Å": {"H142–N124": 1.11, "Zr112–S141": 4.25, "S141–H142": 1.94, "Zr112–N124": 2.25}}, {"state": "the path's end", "is": "a minimum", "energy_eV": -0.63, "lengths_Å": {"H142–N124": 1.03, "Zr112–S141": 2.71, "S141–H142": 2.31, "Zr112–N124": 2.43}, "bonded_neighbours_Å": {"Zr112": "O98 1.97, N133 2.17, N124 2.43, C116 2.51, C117 2.52, C115 2.54, C114 2.56, C113 2.57, S141 2.71", "N124": "H142 1.03, C125 1.47, C123 1.48, Zr112 2.43", "S141": "H143 1.34, Zr112 2.71", "H142": "N124 1.03"}, "hirshfeld_charges_e": {"N124": -0.14, "S141": -0.22, "H142": 0.07}, "gap_eV": {"r²SCAN+rVV10": 3.27, "HSE06-D3(BJ)": 4.18}, "dipole_e_Å": 1.04}, {"state": "the surface after the step", "is": "a minimum", "lengths_Å": {"Zr112–S141": 2.48}, "stiff_vibrations_per_cm": [2693], "bonded_neighbours_Å": {"Zr112": "O98 1.96, N133 2.09, S141 2.48, C116 2.50, C117 2.52, C115 2.53, C114 2.54, C113 2.54", "S141": "H143 1.34, Zr112 2.48"}, "hirshfeld_charges_e": {"S141": -0.23}, "gap_eV": {"r²SCAN+rVV10": 3.62, "HSE06-D3(BJ)": 4.55}, "band_edges_from_the_vacuum_eV": {"r²SCAN+rVV10": {"highest_filled": -5.66, "lowest_empty": -2.04}, "HSE06-D3(BJ)": {"highest_filled": -6.22, "lowest_empty": -1.67}}, "dipole_e_Å": 0.52}, {"state": "the leaving gas", "is": "a molecule of C₂H₇N", "lengths_Å": {"H142–N124": 1.01}, "bonded_neighbours_Å": {"N124": "H142 1.01, C123 1.45, C125 1.45", "H142": "N124 1.01"}, "bader_charges_e": {"N124": -1.14, "H142": 0.39}, "hirshfeld_charges_e": {"N124": -0.17, "H142": 0.1}, "homo_lumo_gap_eV": {"r²SCAN+rVV10": 5.13, "HSE06-D3(BJ)": 5.61}}]}, "structures": {"about": "Positions in Å of the reacting groups and the atoms that hold them, with the vacuum along +z. The slab is periodic in its plane, so two bonded atoms may be printed a cell apart. The minima and saddles are r²SCAN+rVV10's.", "the path's start": "Zr112 1.36 11.44 15.95; C123 -1.31 12.24 15.64; N124 -0.59 11.37 16.57; C125 -1.44 10.92 17.64; H126 -2.14 11.71 15.15; H127 -1.73 13.12 16.15; H128 -0.65 12.61 14.84; H129 -2.38 10.50 17.25; H130 -1.72 11.76 18.31; H131 -0.95 10.16 18.24; S141 -1.36 8.11 15.36; H142 -1.08 9.41 15.62; H143 -1.44 7.80 16.66", "the saddle": "Zr112 1.42 11.39 15.92; C123 -1.38 12.10 15.58; N124 -0.66 11.14 16.44; C125 -1.36 10.98 17.72; H126 -2.30 11.65 15.20; H127 -1.62 13.02 16.12; H128 -0.77 12.37 14.70; H129 -2.43 10.82 17.54; H130 -1.24 11.87 18.35; H131 -0.97 10.11 18.24; S141 -1.42 8.48 15.39; H142 -0.94 9.96 15.91; H143 -1.46 7.97 16.63", "the path's end": "Zr112 1.03 11.09 15.87; C123 -1.67 12.74 16.40; N124 -0.87 11.80 17.22; C125 -0.89 12.13 18.65; H126 -2.69 12.84 16.80; H127 -1.20 13.72 16.36; H128 -1.74 12.34 15.38; H129 -1.92 12.23 19.01; H130 -0.37 13.06 18.85; H131 -0.40 11.33 19.21; S141 -1.04 9.43 15.33; H142 -1.32 10.90 17.09; H143 -0.91 8.64 16.40"}, "notes_on_the_results": {"doubts": ["Another proposed path, which might be lower, came to nothing in DFT. A fragment took another site first."]}, "run_times": ["search for the lowest product with the learned potential PET-MAD and D3(BJ), 2 runs (143 to 150 atoms): 562 to 1,082 s each on 16 vCPUs (AMD EPYC, Intel Xeon).", "first guesses at the step's saddles with the learned potential PET-MAD and D3(BJ), 2 runs (143 to 150 atoms): 723 to 940 s each on 16 vCPUs (AMD EPYC).", "relaxations with a learned potential, and not DFT, 3 runs (133 to 143 atoms): 19 to 39 s each on one shared H100.", "checks of the proposed structures with the learned potential PET-MAD and D3(BJ), 3 runs (143 to 150 atoms): 91 to 553 s each on 8 vCPUs (AMD EPYC, Intel Xeon).", "search for the step's paths with the learned potential PET-MAD and D3(BJ) (143 atoms): 12,872 s on 16 vCPUs (AMD EPYC).", "searches for saddles and their ends with a learned potential, and not DFT, 3 runs (143 atoms): 41 to 250 s each on one shared H100.", "single points of a molecule or a capped cluster in HSE06-D3(BJ), ωB97M-V, r²SCAN+rVV10, in a triple-zeta basis, in PySCF, 4 runs (25 to 28 atoms): 196 to 459 s each on 16 vCPUs (AMD EPYC).", "single points of a molecule or a capped cluster in HSE06-D3(BJ), ωB97M-V, r²SCAN+rVV10, in a triple-zeta basis, in PySCF, 3 runs (3 to 18 atoms): 9 to 152 s each on 8 vCPUs (AMD EPYC, Intel Xeon)."]}